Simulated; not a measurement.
{"formula": "Tl3WO7", "space_group": "Cmcm", "property": "plasma frequency and Fermi velocity", "method": {"name": "r²SCAN", "program": "The DFT code and BoltzTraP2 26.3.1", "known_error": "In our tests on 28 metals, its plasma frequencies missed the measured ones by 13% in the median and were mostly too high, most of all in the magnets Fe and FeSn, at 1.7 and 2.6 times the measured."}, "notes": ["BoltzTraP2 interpolated the bands from 2035 irreducible k-points. The sums over the Fermi surface are at 300 K, without spin–orbit coupling. The plasma frequency is Drude's, unscreened. All electrons are taken to have one mean free path λ, which isn't calculated. Correlations that make electrons heavier are left out."], "caution": "Some of these results are doubtful; see the notes after them.", "values": {"plasma_frequency_eV": 1.77, "rms_fermi_velocity_1e5_m_per_s": 4.46, "resistivity_times_mean_free_path_1e-16_ohm_m2": 73.1, "lowest_plasma_frequency_eV": 0.55, "highest_plasma_frequency_eV": 2.91, "resistivity_times_mean_free_path_along_best_axis_1e-16_ohm_m2": 27.6, "resistivity_times_mean_free_path_along_worst_axis_1e-16_ohm_m2": 609}, "structure": {"cell": {"a": 10.708, "b": 7.563, "c": 7.536}, "sites": [["Tl", "4c", 0, 0.4746, 0.25], ["Tl", "8d", 0.25, 0.25, 0], ["W", "4c", 0, 0.9959, 0.25], ["O", "4a", 0, 0, 0], ["O", "8e", 0.3584, 0, 0], ["O", "8g", 0.1237, 0.1892, 0.25], ["O", "8g", 0.1289, 0.8288, 0.25]], "relaxed_in": "r²SCAN", "starting_structure": "a calculated one from the Alexandria database"}, "ground_state": {"method": "r²SCAN", "program": "dft", "energy_above_hull_meV_per_atom": 39, "magnetic_order": "none"}, "notes_on_the_results": {"notes": ["The plasma frequency is 2.91 eV along c, 0.80 along b and 0.55 along a, with a root mean square of 1.77. On their own k-mesh, these sums have 0.083 states per eV and atom at the Fermi level.", "The resistivity times λ is 27.6 × 10⁻¹⁶ Ω m² along c, 322 along b and 609 along a, with a harmonic mean of 73.1.", "Its free electrons move almost only along one direction. Such a metal often opens a gap by a Peierls distortion, which needs a larger cell or less symmetry than the relaxation allows."]}, "run_times": {"this_property": ["r²SCAN single point with band energies, 10 runs (22 atoms, 144 k-points): from 8 s (bands at 50 k-points) to 68 s (bands at 1,017 k-points) on 16 vCPUs, summing to 6.9 min.", "BoltzTraP2, band interpolation and Boltzmann transport, 5 runs (22 atoms, 4 bands): from 2 s (50 irreducible k-points) to 21 s (2,035 irreducible k-points) on 4 vCPUs (AMD EPYC), summing to 31 s.", "Together these used 1.9 vCPU-hours."]}}